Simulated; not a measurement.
{"formula": "Al2O3", "space_group": "R-3c", "property": "a dopant's or impurity's charge states, levels and formation energy", "of": {"defect": "Ba on Al's site"}, "series": ["Guests on Al's site in Al2O3 (R-3c)", "Ba on Al's site in different crystals"], "results": {"r²SCAN": {"method": {"name": "r²SCAN supercell at one k-point, searched from several starting structures in PBEsol, corrected for its size, and set against HSE06's band edges, with the energies of the states that are stable or nearly so from a larger supercell of 190 atoms", "program": "VASP 6.6.1 for the supercells and the alignment of the band edges, and our DFT code for the host's permittivities, gap in HSE06 and competing phases, with our own scripts for the search, the relaxations and the size correction", "known_error": "As it's run here, 23 levels of single acceptors were 0.20 eV from measured ones on average, or 48% of their mean depth, and mostly too deep. It gave no value for 1 more, which may be the harder ones. The tests of the method as it's run here weren't blind: the calculation, and our rules for which values count, were refined after results on those cases had been seen, though nothing was fitted to them. With earlier builds and no larger supercell, a blind test missed our pass mark on 15 acceptors, whose depths were 0.20 eV from measured ones on average (75% of the mean depth), and mostly too large. Localised holes have come out as much as 0.8 eV too deep, which for Zn in Ga₂O₃ was 108% of the measured depth. Formation energies were checked only for 8 interstitial 3d metals in Si, and were 0.43 eV (16%) from measured ones on average, and mostly too low.", "formation_energies": "They are VASP's, all lowered by 0.07 eV, which is our DFT code's difference from it on single points at a charge of −1, each with its own elements. That is because VASP's PAW files here are lighter."}, "values": {"host_band_gap_in_HSE06_eV": 8.11, "stable_charges": [0, -1], "further_charges_may_be_stable": true, "transition_levels": [{"charges": "0/-1", "rests_on": "the carrier's orbital in the distorted cell without it, which avoids self-interaction", "above_valence_band_eV": 2.5, "below_conduction_band_eV": 5.61, "kind": "hole localised at the defect"}], "formation_energy_with_fermi_level_at_valence_band_top_eV": {"0": 8.41, "-1": 10.91}, "formation_energy_with_fermi_level_in_mid_gap_eV": 6.86, "growth_for_these_energies": {"favours_the_defect": "most", "chemical_potentials_from_elements_at_0_K_eV": {"Ba": -5.92, "Al": -6.62}, "in_equilibrium_with": ["O₂ gas at 1000 K and 1 bar", "solid Ba₇Al₆₄O₁₀₃ from the Materials Project"]}, "unpaired_electrons": {"0": 1, "-1": 0}, "capture_of_a_carrier": {"charge_before": 0, "captures": "electron", "zero_phonon_line_eV": 5.61, "relaxation_energy_eV": 1.19, "mean_phonon_energy_meV": 89, "huang_rhys_factor": 13.4, "classical_barrier_to_nonradiative_capture_eV": 4.09, "emission_peak_if_radiative_eV": 4.42, "emission_width_at_300_K_eV": 0.79}}, "bader_charges": {"method": "Bader's partition of r²SCAN's density in our DFT code, on VASP's structures and spins, in units of e. They are usually much smaller than formal charges.", "by_the_cell's_charge": {"−1": {"guest": 1.43, "atom_that_it_replaces": 2.6, "nearest_neighbours": [{"element": "O", "count": 6, "mean_charge": -1.69, "in_the_perfect_crystal": -1.73}]}}}, "second_code": {"method": "Our DFT code repeated the stable states in r²SCAN as single points on VASP's structures and spins, with its own PAW files and its own energies of the elements. It then searched each for a lower electronic state, with the spin free and the atoms held. The structures, the band edges, any change in a larger supercell and any hydrogen-like estimate are taken from the first calculation, so those aren't checked. For a localised carrier only the closed shell at its structure was repeated, since its energy is taken from that.", "levels_above_valence_band": {"(0/−1)": {"VASP_eV": 2.5, "dft_eV": 2.47, "difference_as_percent_of_the_gap": -0.4}}, "formation_energy_from_the_elements_in_mid_gap": {"VASP_eV": 7.63, "dft_eV": 7.56, "difference_as_percent": -1.0}, "search_by_charge": {"−1": "It found no state more than 0.05 eV lower."}}}, "HSE06": {"method": {"name": "HSE06 supercell at one k-point, with the atoms relaxed from where r²SCAN left them after a search in PBEsol, and also from where the other hybrid did, and corrected for its size, with r²SCAN's changes of energy in a larger supercell of 190 atoms", "program": "Our DFT code, after the semilocal runs in VASP 6.6.1, with our own scripts for the search, the relaxations and the size correction", "known_error": "As it's run here, 22 levels of single acceptors were 0.12 eV from measured ones on average, or 29% of their mean depth. It gave no value for 2 more, which may be the harder ones. The tests of the method as it's run here weren't blind: the calculation, and our rules for which values count, were refined after results on those cases had been seen, though nothing was fitted to them. It usually binds a localised hole less deeply than the study in r²SCAN does."}, "values": {"host_band_gap_eV": 8.12, "stable_charges": [2, 1, 0, -1], "further_charges_may_be_stable": true, "transition_levels": [{"charges": "+2/+1", "above_valence_band_eV": 0.83, "below_conduction_band_eV": 7.29}, {"charges": "+1/0", "above_valence_band_eV": 1.27, "below_conduction_band_eV": 6.85}, {"charges": "0/-1", "above_valence_band_eV": 1.74, "below_conduction_band_eV": 6.38}], "capture_of_a_carrier": {"charge_before": 0, "captures": "electron", "zero_phonon_line_eV": 6.38, "relaxation_energy_eV": 1.1, "mean_phonon_energy_meV": 85, "huang_rhys_factor": 12.9, "classical_barrier_to_nonradiative_capture_eV": 6.35, "emission_peak_if_radiative_eV": 5.28, "emission_width_at_300_K_eV": 0.75}}}, "DD-RSH-CAM": {"method": {"name": "DD-RSH-CAM supercell at one k-point, with the atoms relaxed from where r²SCAN left them after a search in PBEsol, and corrected for its size, with r²SCAN's changes of energy in a larger supercell of 190 atoms", "program": "Our DFT code, after the semilocal runs in VASP 6.6.1, with our own scripts for the search, the relaxations and the size correction", "known_error": "As it's run here, 20 levels of single acceptors were 0.53 eV from measured ones on average, or 122% of their mean depth, and mostly too deep. We count that as a miss. It gave no value for 4 more, which may be the harder ones. The tests of the method as it's run here weren't blind: the calculation, and our rules for which values count, were refined after results on those cases had been seen, though nothing was fitted to them. Localised holes have come out over 1 eV too deep, which for Li in MgO is over 150% of the measured depth."}, "values": {"host_band_gap_eV": 9.99, "stable_charges": [2, 1, 0, -1], "further_charges_may_be_stable": true, "transition_levels": [{"charges": "+2/+1", "above_valence_band_eV": 2.07, "below_conduction_band_eV": 7.92}, {"charges": "+1/0", "above_valence_band_eV": 2.57, "below_conduction_band_eV": 7.42}, {"charges": "0/-1", "above_valence_band_eV": 2.93, "below_conduction_band_eV": 7.06}], "capture_of_a_carrier": {"charge_before": 0, "captures": "electron", "zero_phonon_line_eV": 7.06, "relaxation_energy_eV": 1.41, "mean_phonon_energy_meV": 90, "huang_rhys_factor": 15.7, "classical_barrier_to_nonradiative_capture_eV": 5.64, "emission_peak_if_radiative_eV": 5.65, "emission_width_at_300_K_eV": 0.87}}}}, "agreement": "The functionals r²SCAN, HSE06 and DD-RSH-CAM agree that this defect can turn negative (an acceptor level), but not on whether it can also turn positive (a donor level): in r²SCAN it is stable at a charge of 0 and −1; in HSE06 and DD-RSH-CAM at +2, +1, 0 and −1. A level counts here however deep it is, and needn't dope the crystal. In r²SCAN a state at a disputed charge isn't counted, so that difference may not be real. Further charges may be stable in each. Of the levels that can be compared, (+2/+1) differs most: HSE06 and DD-RSH-CAM put it 10% and 21% of the way up their gaps, and differ by 11% of the gap. These results aren't independent: the hybrids start from r²SCAN's structures and spins, or from each other's, and try no other charge, and r²SCAN takes HSE06's band edges.", "formation_energy_from_the_elements_in_mid_gap": {"about": "The guest comes from its element at 0 K, and any atom that it replaces returns to its own, so no compound limits their chemical potentials. The Fermi level is in the middle of HSE06's gap, and each method has its own lowest charge there. The elements have r²SCAN's structures and magnetic orders in each method, but for weak moments and moves worth under 0.05 eV, and any change that r²SCAN found in a larger supercell is added in each. Unless it's noted otherwise, the r²SCAN and rev-vdW-DF2 values are VASP's, shifted by our DFT code's difference from it on single points in r²SCAN. The HSE06 value comes from the same code and supercells as its levels, with no dispersion forces. The rev-vdW-DF2 value comes from single points in VASP on r²SCAN's structures and spins, at each charge within 0.5 eV of the lowest in r²SCAN. HSE06's and rev-vdW-DF2's formation energies haven't been checked against measurements.", "r²SCAN": {"program": "VASP, shifted towards our DFT code", "charge": -1, "energy_eV": 7.56}, "HSE06": {"program": "our DFT code", "charge": -1, "energy_eV": 7.33, "by_charge_with_fermi_level_at_valence_band_top_eV": {"+2": 7.55, "+1": 8.38, "0": 9.65, "−1": 11.39}}, "rev-vdW-DF2": {"program": "VASP, shifted towards our DFT code", "charge": -1, "energy_eV": 7.29}, "agreement": {"on_the_sign": "they agree", "spread_eV": 0.27, "spread_as_percent_of_the_mean_size": 4}}, "explaining_quantities": {"about": "These are for the first supercell, and the charges that came out stable, except those whose energy is only an estimate. Each functional relaxes from the last one's structure, and stops once it's predicted to gain under 8 meV more (16 in r²SCAN, after its first step), so distances may be a few hundredths of an Å off its own minimum, or still the last one's. One k-point can split bonds that should be equal, by as much as 6% for a soft centre in a narrow gap, and so a splitting of that size doesn't show a real distortion. A guest's move off its site may be false too. Orbitals are Kohn–Sham ones at the supercell's one k-point, which misses the band edges, and count from that functional's own valence-band top with no correction for the cell's charge, so they aren't transition levels. The nearest atoms needn't all be bonded.", "host_band_edges_on_r²SCAN's_structure_with_the_mean_potentials_aligned": {"r²SCAN": {"valence_band_top_eV": 0.0, "conduction_band_bottom_eV": 7.15}, "HSE06": {"valence_band_top_eV": -0.88, "conduction_band_bottom_eV": 7.23}}, "host_static_permittivity_in_r²SCAN_principal_values": [9.4, 9.4, 11.4], "r²SCAN": {"moments_and_shares": "within VASP's atomic spheres", "nearest_atoms_of_the_replaced_atom_Å": {"O": [1.86, 1.86, 1.86, 1.97, 1.97, 1.97]}, "by_charge": {"0": {"nearest_atoms_Å": {"O": [2.2, 2.21, 2.22, 2.54, 2.55, 2.59]}, "guest_off_its_site_Å": 0.6, "largest_move_of_a_host_atom_Å": 0.61, "percent_of_the_trapped_carrier_on_the_guest": 12}, "-1": {"nearest_atoms_Å": {"O": [2.22, 2.22, 2.22, 2.59, 2.59, 2.59]}, "guest_off_its_site_Å": 0.61, "largest_move_of_a_host_atom_Å": 0.55, "the_cell's_moment_μB": 0, "highest_filled_orbital": {"eV": 1.47, "percent_on_the_guest": 14}, "lowest_empty_orbital": {"eV": 8.22, "percent_on_the_guest": 1}}}}, "HSE06": {"moments_and_shares": "Hirshfeld's and Voronoi's, in our DFT code", "nearest_atoms_of_the_replaced_atom_Å": {"O": [1.86, 1.86, 1.86, 1.97, 1.97, 1.97]}, "by_charge": {"+2": {"nearest_atoms_Å": {"O": [2.24, 2.24, 2.25, 2.51, 2.51, 2.51]}, "guest_off_its_site_Å": 0.56, "largest_move_of_a_host_atom_Å": 0.57, "the_cell's_moment_μB": 1, "moment_on_the_guest_μB": 0.07, "highest_filled_orbital": {"eV": 0.2, "percent_on_the_guest": 4}, "lowest_empty_orbital": {"eV": 2.17, "percent_on_the_guest": 8}}, "+1": {"nearest_atoms_Å": {"O": [2.17, 2.17, 2.18, 2.51, 2.52, 2.52]}, "guest_off_its_site_Å": 0.57, "largest_move_of_a_host_atom_Å": 0.5, "the_cell's_moment_μB": 2, "moment_on_the_guest_μB": 0.25, "highest_filled_orbital": {"eV": 0.75, "percent_on_the_guest": 6}, "lowest_empty_orbital": {"eV": 2.11, "percent_on_the_guest": 14}}, "0": {"nearest_atoms_Å": {"O": [2.16, 2.2, 2.22, 2.54, 2.54, 2.58]}, "guest_off_its_site_Å": 0.59, "largest_move_of_a_host_atom_Å": 0.59, "the_cell's_moment_μB": 1, "moment_on_the_guest_μB": 0.13, "highest_filled_orbital": {"eV": 1.07, "percent_on_the_guest": 12}, "lowest_empty_orbital": {"eV": 2.57, "percent_on_the_guest": 14}}, "-1": {"nearest_atoms_Å": {"O": [2.2, 2.21, 2.21, 2.57, 2.57, 2.58]}, "guest_off_its_site_Å": 0.6, "largest_move_of_a_host_atom_Å": 0.54, "the_cell's_moment_μB": 0, "highest_filled_orbital": {"eV": 1.45, "percent_on_the_guest": 14}, "lowest_empty_orbital": {"eV": 9.2, "percent_on_the_guest": 1}}}}, "DD-RSH-CAM": {"moments_and_shares": "Hirshfeld's and Voronoi's, in our DFT code", "nearest_atoms_of_the_replaced_atom_Å": {"O": [1.86, 1.86, 1.86, 1.97, 1.97, 1.97]}, "by_charge": {"+3": {"is_settled": false, "nearest_atoms_Å": {"O": [2.17, 2.26, 2.26, 2.49, 2.53, 2.61]}, "guest_off_its_site_Å": 0.69, "largest_move_of_a_host_atom_Å": 1.18, "the_cell's_moment_μB": 0, "highest_filled_orbital": {"eV": 0.02, "percent_on_the_guest": 4}, "lowest_empty_orbital": {"eV": 4.56, "percent_on_the_guest": 10}}, "+2": {"nearest_atoms_Å": {"O": [2.23, 2.24, 2.25, 2.5, 2.51, 2.51]}, "guest_off_its_site_Å": 0.54, "largest_move_of_a_host_atom_Å": 0.56, "the_cell's_moment_μB": 1, "moment_on_the_guest_μB": 0.07, "highest_filled_orbital": {"eV": 0.16, "percent_on_the_guest": 4}, "lowest_empty_orbital": {"eV": 4.74, "percent_on_the_guest": 9}}, "+1": {"nearest_atoms_Å": {"O": [2.21, 2.22, 2.24, 2.53, 2.54, 2.55]}, "guest_off_its_site_Å": 0.58, "largest_move_of_a_host_atom_Å": 0.58, "the_cell's_moment_μB": 2, "moment_on_the_guest_μB": 0.16, "highest_filled_orbital": {"eV": 0.67, "percent_on_the_guest": 10}, "lowest_empty_orbital": {"eV": 4.99, "percent_on_the_guest": 9}}, "0": {"nearest_atoms_Å": {"O": [2.19, 2.21, 2.22, 2.53, 2.55, 2.59]}, "guest_off_its_site_Å": 0.59, "largest_move_of_a_host_atom_Å": 0.61, "the_cell's_moment_μB": 1, "moment_on_the_guest_μB": 0.1, "highest_filled_orbital": {"eV": 1.06, "percent_on_the_guest": 13}, "lowest_empty_orbital": {"eV": 5.25, "percent_on_the_guest": 12}}, "-1": {"nearest_atoms_Å": {"O": [2.21, 2.21, 2.22, 2.57, 2.58, 2.58]}, "guest_off_its_site_Å": 0.59, "largest_move_of_a_host_atom_Å": 0.54, "the_cell's_moment_μB": 0, "highest_filled_orbital": {"eV": 1.42, "percent_on_the_guest": 14}, "lowest_empty_orbital": {"eV": 11.16, "percent_on_the_guest": 1}}}}}, "structure": {"host": {"relaxed_in": "r²SCAN", "relaxed_by": "our DFT code", "cell": {"a": 4.759, "c": 12.996}, "sites": [["Al", "12c", 0, 0, 0.1481], ["O", "18e", 0.3064, 0, 0.25]], "starting_structure": "a measured one from the Crystallography Open Database"}, "defect_in_r²SCAN": {"supercell_vectors_Å": [[-4.759, -8.244, 0.0], [-9.519, 0.0, 0.0], [-4.759, -2.748, -8.664]], "the_16_nearest_atoms_from_the_guest_by_charge_Å": {"0": [["O", 1.2, 1.82, -0.28], ["O", 0.91, -1.99, -0.27], ["O", -2.21, 0.03, -0.26], ["O", 1.51, 0.01, 2.04], ["O", -0.89, 1.25, 2.03], ["O", -0.78, -1.44, 2.01], ["O", 1.55, -0.18, -2.34], ["O", -0.77, 1.39, -2.32], ["O", -0.96, -1.42, -2.33], ["Al", 2.39, 1.34, 1.19], ["O", 3.0, 0.06, -0.24], ["Al", -2.5, 1.3, 1.13], ["Al", -0.09, 2.83, -1.16], ["Al", 2.4, -1.52, -1.12], ["O", -1.69, 2.54, -0.24], ["Al", -0.04, -2.86, 1.12]], "-1": [["O", -2.2, 0.1, -0.25], ["O", 1.02, -1.95, -0.25], ["O", 1.18, 1.86, -0.25], ["O", -0.72, -1.4, 2.06], ["O", 1.57, 0.08, 2.06], ["O", -0.85, 1.32, 2.06], ["O", -0.9, -1.36, -2.33], ["O", -0.73, 1.46, -2.32], ["O", 1.63, -0.1, -2.33], ["Al", 0.04, -2.8, 1.13], ["Al", -2.44, 1.37, 1.13], ["Al", 2.41, 1.43, 1.13], ["Al", -2.47, -1.42, -1.1], ["Al", 2.48, -1.43, -1.1], ["Al", 0.0, 2.86, -1.1], ["O", -1.43, -2.72, -0.23]]}}}, "notes": {"on all the methods": ["Charges from +3 to −1 were calculated, in a supercell of 80 atoms whose images lie 9.5 Å apart. There, at one mean-value k-point, away from Γ, VASP relaxed 59 defect structures with PBEsol, and then, with r²SCAN, the best at each charge that the defect held. A relaxation stops, often at its first step in the second functional, once it is predicted to gain under 4 meV more in the first or 8 meV in the second (16 after its first step), and that gain is counted. One that runs out of steps may have up to 50 meV left. The size correction (after Kumagai and Oba) uses a static permittivity of 9.4 to 11.4 by axis. Of the structures in PBEsol, 28 began from random distortions, at charges of +3, +2, +1, 0 and −1. Where PBEsol left other forms near the best there, the lowest few were relaxed in r²SCAN too. That stage found no clearly lower state that is counted.", "Only the nearest neighbours are listed, so longer bonds may be left out.", "Every value leaves out spin–orbit coupling, which in r²SCAN hardly changes the host's gap.", "The host was relaxed with its symmetry kept. On a coarser k-mesh that both codes took, VASP's gap with the supercell's PAW files differs from our DFT code's in HSE06 by −0.025 eV (−0.3%), and in DD-RSH-CAM by −0.117 eV (−1.2%). The conduction-band bottom is set by our DFT code's gap, so depths below it from VASP's cells would change by as much against VASP's own.", "DD-RSH-CAM's share of exact exchange comes from the electronic permittivity in r²SCAN, and wasn't made self-consistent. Fitted to the screening in the random-phase approximation on r²SCAN's bands, its inverse range is 1.56 Å⁻¹.", "The search can still miss a lower structure. In 91 settled defects of a random sample, twelve further random starting structures at each charge that they held lowered the least energy at some Fermi level by over 0.1 eV in 11, in r²SCAN's first supercell. The median of those falls was 0.4 eV (17% of the gap), and the largest 1.9 eV. Counting unstable charges too, 27 of 424 states fell by over 0.1 eV. This record's values include no such further random structures.", "To scale any error here, 0.1 eV is 1.2% of this crystal's gap in HSE06. The tests and other runs of ours that the methods' notes cite mostly used earlier builds of the programs."], "on r²SCAN": ["Aligned by the mean electrostatic potential, HSE06's valence-band top lies 0.88 eV below r²SCAN's, and its conduction-band bottom 0.07 eV above r²SCAN's, whose gap is 7.15 eV with the supercell's settings. Unless it is said below, a deep level stays put while those edges move, so its depth changes by that edge's shift.", "With r²SCAN, VASP also relaxed the states that are stable or nearly so in a larger supercell, of 190 atoms whose images lie 12.7 Å apart, and corrected them likewise. That changed their energies by −0.02 eV at +2, −0.01 eV at +1, −0.12 eV at 0, −0.03 eV at 0 with the hole trapped, −0.08 eV at 0 with the hole trapped in another way and −0.46 eV at −1. The results include those changes, while the structures are the first cell's. Any other charge takes the change of the nearest one that was repeated without a trapped carrier. Counting from the valence-band top, the first cell alone gave (0/−1) at 2.93 eV. A still larger cell might move (0/−1) and the formation energy by up to as much again, either way.", "At the level (0/−1) the hole is localised on a pair of O that were 2.22 Å apart. Its energy is taken from the orbital that it empties, in the distorted cell with that orbital filled, since r²SCAN would spread it out, and moves with the valence-band top from r²SCAN to HSE06. It isn't known whether the defect can turn positive, since no starting structure put a second hole into the first one's distortion.", "At a charge of −1, it has 6 O at 2.22 to 2.59 Å, where Al had 6 O at 1.86 to 1.97 Å, and lies 0.6 Å off the site. At a charge of 0 the defect has the localised hole. It is shared by two O, which close from 2.22 to 2.07 Å and hold 50% and 25% of its orbital.", "At a charge of 0 the defect can capture an electron from the conduction-band bottom, which frees 5.61 eV. The atoms then move, by 1.6 amu^½ Å in mass-weighted distance, and give 1.19 eV to phonons, so the emission peaks at 4.42 eV. That relaxation includes its change of −0.08 eV from the first supercell to the larger one in r²SCAN, since that cell changed the two charges' energies unequally. Of the first supercell's 1.27 eV, 0.50 eV is the correction for the cell's size, mostly for the ions' polarisation beyond it. The motion and its forces are only those within the cell. By the forces that set off that motion, the phonons' mean energy is 89 meV, and so the Huang–Rhys factor is 13. That makes the band 0.77 eV wide at half its height in the cold, and 0.79 eV at 300 K. The two states' parabolas cross 4.1 eV up, which is the classical barrier to capture without light. Any error in HSE06's gap passes into these energies. Stiff modes rule the phonons' mean energy, so the Huang–Rhys factor is a lower bound. In our tests of an earlier version of this method in GaN, emission peaks were 0.15 to 0.9 eV too low, or 4 to 26% of its gap.", "At a charge of +1, r²SCAN's own state would be stable. It is left out, since this method can't put a further hole's energy on the same footing as the trapped first one's, so the defect may well turn positive.", "These further numbers aren't settled. A state at a charge of +1 isn't counted, since this method can't put a further, loosely held hole on the same footing as the trapped first one. If it is counted, then by r²SCAN's own states, at +3, +2, +1, 0 and −1, without the trapped one, (+1/0) lies 1.67 eV above the valence-band top.", "By this method a hole also traps itself in the perfect crystal, by 0.80 eV, so no more than the rest of its depth binds it to the defect.", "O₂ is taken as no richer than at 1000 K and 1 bar, and all else is at 0 K.", "The supercell's shape and volume were held, and the strain around this Ba reaches its images, so the formation energies may be too high or too low.", "HSE06 often makes so wide a gap too narrow, by a few tenths of an eV or, in the widest, by over 2 eV, so levels may lie further from one edge or both than is given, and one just inside the true gap may be missed. The edges' error also passes into the formation energies of charged states, and of those with a shallow or localised carrier.", "The chemical potentials rest on energies at 0 K in r²SCAN, by our DFT code, of the elements, the host and any competing phases, each relaxed within its symmetry and searched for lower magnetic states in small cells. Those phases were picked from lists of known and predicted crystals by earlier calculations and learned potentials' estimates, so one may have been missed. Unmeasured cells that seem to be only the host with a little of the guest weren't counted.", "The potentials depend on a compound of which our lists have no measured structure. If it isn't really so stable, the defect would usually cost less."], "on HSE06": ["Our DFT code then relaxed the perfect cell and seven of the defect's structures in HSE06, on the same lattice. The perfect cell's atoms hardly moved. The valence-band top and the gap of 8.12 eV are HSE06's by our DFT code for the crystal's own cell, whose atoms were relaxed likewise, but on a k-mesh and with its symmetry kept. That widened the gap by 0.01 eV.", "At each structure's end our DFT code searched for a lower electronic state, with the net spin free. The atoms were held in that search, so it can miss a state that is lower only once they have moved. At a charge of +2 the state that counts is that search's, with one unpaired electron, and lies 0.08 eV below the state with three unpaired electrons from which the search began, which is part of its gain on relaxing.", "At a charge of +3 the defect was also relaxed from the structure and spin that it has in DD-RSH-CAM, which gave the state that counts, whose gain on relaxing is from there.", "With r²SCAN, VASP also relaxed the states that are stable or nearly so in a larger supercell, of 190 atoms whose images lie 12.7 Å apart, and corrected them likewise. That changed their energies by −0.02 eV at +2, −0.01 eV at +1, −0.08 eV at 0 and −0.46 eV at −1. HSE06 wasn't run in that cell, and its energies at those charges are given the same changes. A still larger cell might move a level by up to as much again, either way. Any other charge takes the change of the nearest one that was repeated without a trapped carrier. Where its own hole is spread and not trapped, that state takes the change of the one without it.", "As the Fermi level rises through the gap, the defect's charge goes from +2 to +1, then 0, then −1. (+2/+1) lies 0.83 eV above the valence-band top and 7.29 eV below the conduction-band bottom. (+1/0) lies 1.27 eV above the valence-band top and 6.85 eV below the conduction-band bottom. (0/−1) lies 1.74 eV above the valence-band top and 6.38 eV below the conduction-band bottom.", "Counting from the valence-band top, the study from r²SCAN's energies, in HSE06's gap of 8.11 eV on r²SCAN's structure, has (0/−1) at 2.50 eV. That study's energy at a charge of 0 isn't plain r²SCAN's, whose self-interaction tends to spread a carrier. The trapped hole's energy is taken from its orbital, as calculated in the same structure without that carrier.", "At a charge of −1, it has 6 O at 2.20 to 2.58 Å, where Al had 6 O at 1.86 to 1.97 Å, and lies 0.6 Å off the site. At a charge of 0, with one unpaired electron and 64% of the atoms' spin on two O, it has 6 O at 2.16 to 2.58 Å, where Al had 6 O at 1.86 to 1.97 Å, and lies 0.6 Å off the site. At a charge of +1, with two unpaired electrons and 67% of the atoms' spin on three O and one Ba, it has 6 O at 2.17 to 2.52 Å, where Al had 6 O at 1.86 to 1.97 Å, and lies 0.6 Å off the site. At a charge of +2, with one unpaired electron and 90% of the atoms' spin on six O, it has 6 O at 2.24 to 2.51 Å, where Al had 6 O at 1.86 to 1.97 Å, and lies 0.6 Å off the site.", "The defect's own relaxation in HSE06 gained 0.06 eV at +3, 0.44 eV at +2, 0.03 eV at +1, 0.06 eV at 0 and 0.01 eV at −1. With self-interaction taken out, the study in r²SCAN traps a hole 2.50 eV from the valence-band top, at a charge of 0. Methods can differ by half an eV or more on such a carrier, even on one structure.", "At a charge of 0 the defect can capture an electron from the conduction-band bottom, which frees 6.38 eV. The atoms then move, by 1.5 amu^½ Å in mass-weighted distance, and give 1.10 eV to phonons, so the emission peaks at 5.28 eV. Of that relaxation, 0.46 eV is the correction for the cell's size, mostly for the ions' polarisation beyond it. The motion and its forces are only those within the cell. By the forces that set off that motion, the phonons' mean energy is 85 meV, and so the Huang–Rhys factor is 13. That makes the band 0.72 eV wide at half its height in the cold, and 0.75 eV at 300 K. The two states' parabolas cross 6.3 eV up, which is the classical barrier to capture without light. Any error in HSE06's gap passes into these energies. Stiff modes rule the phonons' mean energy, so the Huang–Rhys factor is a lower bound. This hybrid's light, as it's calculated here, wasn't checked against measurement.", "No starting structure put a second hole into the first one's distortion, so a state with two may lie lower than any here, which would deepen its level or add one.", "HSE06 often makes so wide a gap too narrow, by a few tenths of an eV or, in the widest, by over 2 eV, so levels may lie further from one edge or both than is given, and one just inside the true gap may be missed.", "The search can miss holes that are trapped on separate anions, and the hybrid was given a further start for them only where its notes say so, on one choice of atoms. So a state with several holes may lie lower than any here, by some tenths of an eV or more, which would move or add levels on the valence band's side."], "on DD-RSH-CAM": ["Our DFT code then relaxed the perfect cell and six of the defect's structures in DD-RSH-CAM, on the same lattice. The perfect cell's atoms hardly moved. The valence-band top and the gap of 9.99 eV are DD-RSH-CAM's by our DFT code for the crystal's own cell, whose atoms were relaxed likewise, but on a k-mesh and with its symmetry kept. That widened the gap by 0.01 eV. DD-RSH-CAM's share of exact exchange falls from 100% at short range to 32% at long range, which is the inverse of the crystal's electronic permittivity, and is half way between at 0.3 Å.", "At a charge of +3, some of the holes are in a bond between the host's own O atoms. In DD-RSH-CAM the lowest such bond that we found in the perfect crystal, calculated likewise, has its own level (+2/0) 1.26 eV above the valence-band top. The defect's state in DD-RSH-CAM lies 0.35 eV higher than it would with such holes in such bonds far away (by that bond's energy in the first supercell), so they are taken as the host's, and that method counts no charge from +3 up. Whether a charge more positive than +2 is stable isn't known.", "At each structure's end our DFT code searched for a lower electronic state, with the net spin free. The atoms were held in that search, so it can miss a state that is lower only once they have moved. At a charge of +3 the state that counts is that search's, with opposed moments and no net spin, and lies 0.92 eV below the state with no net spin from which the search began, which is part of its gain on relaxing. At a charge of +2 the state that counts is that search's, with one unpaired electron, and lies 0.03 eV below the state with three unpaired electrons from which the search began, which is part of its gain on relaxing.", "With r²SCAN, VASP also relaxed the states that are stable or nearly so in a larger supercell, of 190 atoms whose images lie 12.7 Å apart, and corrected them likewise. That changed their energies by −0.02 eV at +2, −0.01 eV at +1, −0.08 eV at 0 and −0.46 eV at −1. DD-RSH-CAM wasn't run in that cell, and its energies at those charges are given the same changes. A still larger cell might move a level by up to as much again, either way. Any other charge takes the change of the nearest one that was repeated without a trapped carrier. Where its own hole is spread and not trapped, that state takes the change of the one without it.", "As the Fermi level rises through the gap, the defect's charge seems to go from +3 to +2, then +1, then 0, then −1. (+3/+2) isn't settled, and came out 0.17 eV above the valence-band top and 9.82 eV below the conduction-band bottom. (+2/+1) lies 2.07 eV above the valence-band top and 7.92 eV below the conduction-band bottom. (+1/0) lies 2.57 eV above the valence-band top and 7.42 eV below the conduction-band bottom. (0/−1) lies 2.93 eV above the valence-band top and 7.06 eV below the conduction-band bottom.", "Counting from the valence-band top, the study from r²SCAN's energies, in HSE06's gap of 8.1 eV, has (0/−1) at 2.50 eV. That puts (0/−1) 5.61 eV below HSE06's conduction-band bottom. That study's energy at a charge of 0 isn't plain r²SCAN's, whose self-interaction tends to spread a carrier. The trapped hole's energy is taken from its orbital, as calculated in the same structure without that carrier.", "At a charge of −1, it has 6 O at 2.21 to 2.58 Å, where Al had 6 O at 1.86 to 1.97 Å, and lies 0.6 Å off the site. At a charge of 0, with one unpaired electron and 59% of the atoms' spin on one O, it has 6 O at 2.19 to 2.59 Å, where Al had 6 O at 1.86 to 1.97 Å, and lies 0.6 Å off the site. At a charge of +1, with two unpaired electrons and 74% of the atoms' spin on three O, it has 6 O at 2.21 to 2.55 Å, where Al had 6 O at 1.86 to 1.97 Å, and lies 0.6 Å off the site. At a charge of +2, with one unpaired electron and 85% of the atoms' spin on five O, it has 6 O at 2.23 to 2.51 Å, where Al had 6 O at 1.86 to 1.97 Å, and lies 0.5 Å off the site. At a charge of +3, it has 6 O at 2.17 to 2.61 Å, where Al had 6 O at 1.86 to 1.97 Å, and lies 0.7 Å off the site, and one O atom has moved 1.2 Å off its site, and two O have formed a bond of 1.44 Å.", "The defect's own relaxation in DD-RSH-CAM gained 1.39 eV at +3, 0.59 eV at +2, 0.51 eV at +1, 0.21 eV at 0 and 0.02 eV at −1. With self-interaction taken out, the study in r²SCAN traps a hole 2.50 eV from the valence-band top, at a charge of 0. Methods can differ by half an eV or more on such a carrier, even on one structure.", "At a charge of 0 the defect can capture an electron from the conduction-band bottom, which frees 7.06 eV. The atoms then move, by 1.7 amu^½ Å in mass-weighted distance, and give 1.41 eV to phonons, so the emission peaks at 5.65 eV. Of that relaxation, 0.47 eV is the correction for the cell's size, mostly for the ions' polarisation beyond it. The motion and its forces are only those within the cell. By the forces that set off that motion, the phonons' mean energy is 90 meV, and so the Huang–Rhys factor is 16. That makes the band 0.84 eV wide at half its height in the cold, and 0.87 eV at 300 K. The two states' parabolas cross 5.6 eV up, which is the classical barrier to capture without light. Any error in DD-RSH-CAM's gap passes into these energies. Stiff modes rule the phonons' mean energy, so the Huang–Rhys factor is a lower bound. This hybrid's light, as it's calculated here, wasn't checked against measurement.", "That near the valence-band top, and at so high a charge, (+3/+2) may not lie in the gap at all, given the error of the correction for the cell's size.", "No starting structure put a second hole into the first one's distortion, so a state with two may lie lower than any here, which would deepen its level or add one.", "In our tests on oxides of Zn, Cd or main-group metals, DD-RSH-CAM's gap was usually wider than the measured one, in nine of them by 0.7 eV on average. So this gap may be too wide, and levels may lie nearer one edge or both than is given.", "The search can miss holes that are trapped on separate anions, and the hybrid was given a further start for them only where its notes say so, on one choice of atoms. So a state with several holes may lie lower than any here, by some tenths of an eV or more, which would move or add levels on the valence band's side.", "This Ba has no valence electron left to give once the defect's charge is −1, so at +3 the further holes are on the host's atoms."]}, "run_times": ["HSE06 single point, with a search for lower states, in our DFT code (80 atoms): 145 s on 8 vCPUs (AMD EPYC).", "HSE06 relaxation, with a search for lower states, in our DFT code (80 atoms): 60 s on 8 vCPUs (AMD EPYC).", "HSE06 band edges of the host in our DFT code (10 atoms): 10 s on 16 vCPUs (AMD EPYC).", "HSE06 relaxation of the host's own cell in our DFT code (10 atoms): 27 s on 8 vCPUs (Intel Xeon).", "HSE06 band edges of the host in our DFT code (10 atoms): 23 s on 8 vCPUs (AMD EPYC).", "HSE06 relaxation, with a search for lower states, in our DFT code, 7 runs (80 atoms): 19 to 39 s each on one H200.", "DD-RSH-CAM single point, with a search for lower states, in our DFT code (80 atoms): 190 s on 8 vCPUs (AMD EPYC).", "DD-RSH-CAM relaxation, with a search for lower states, in our DFT code (80 atoms): 142 s on 8 vCPUs (AMD EPYC).", "DD-RSH-CAM band edges of the host in our DFT code (10 atoms): 16 s on 16 vCPUs (AMD EPYC).", "DD-RSH-CAM relaxation of the host's own cell in our DFT code (10 atoms): 128 s on 8 vCPUs (Intel Xeon).", "DD-RSH-CAM band edges of the host in our DFT code (10 atoms): 110 s on 8 vCPUs (Intel Xeon).", "DD-RSH-CAM relaxation, with a search for lower states, in our DFT code, 6 runs (80 atoms): 24 to 56 s each on one H200.", "HSE06 single point, with a search for lower states, in our DFT code (80 atoms): 10 s on one H200.", "DD-RSH-CAM single point, with a search for lower states, in our DFT code (80 atoms): 12 s on one H200.", "HSE06 single point of a reference in our DFT code, 2 runs (1 atoms): 11 to 19 s each on 8 vCPUs (AMD EPYC).", "r²SCAN single point, with a search for lower states, in our DFT code, 3 runs (80 atoms): 42 to 47 s each on 8 vCPUs (AMD EPYC, Intel Xeon).", "r²SCAN single point of a reference in our DFT code, 2 runs (1 atoms): 2 to 3 s each on 8 vCPUs (AMD EPYC)."]}